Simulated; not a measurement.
{"formula": "CeAuSiH", "space_group": "P-3m1", "property": "Bader charges", "method": {"name": "r²SCAN, with Bader's analysis of the density", "program": "our DFT code", "known_error": "In our tests on over 100 crystals, our DFT code's and VASP's mean charges of an element differed by 0.01 e in the median, and by about 0.3 e at most, in perchlorates, where our DFT code's match a calculation with all the electrons."}, "notes": ["A Bader charge is not an oxidation state: in a salt it's usually smaller, and in an alloy it also counts how the atoms share the space.", "Our own script averages the atoms' charges, and gives any maximum of the density on a bond between two like atoms of a non-metal or metalloid to those atoms.", "Electrons between the atoms, as in an electride, count as an atom's unless the density has a maximum there.", "The values leave out spin–orbit coupling.", "The remaining notes are on the crystal's structure and ground state.", "r²SCAN leaves the 4f electron of trivalent Ce at the Fermi level, which can make an insulator a metal. A partly filled 4f shell has several states in r²SCAN, and a calculation can end in one that is up to 0.1 eV per atom above the lowest.", "r²SCAN can give a metal moments that are too large, or that the real one lacks, and can choose the wrong order."], "caution": "The crystal's structure or ground state is in some doubt; see the notes after the results.", "values": {"mean_charges_e": {"Ce": 1.62, "Au": -1.41, "Si": 0.48, "H": -0.69}, "mean_basin_volumes_Å3": {"Ce": 20.1, "Au": 25.8, "Si": 15.1, "H": 6.8}}, "structure": {"cell": {"a": 4.316, "c": 8.398}, "sites": [["Ce", "1a", 0, 0, 0], ["Ce", "1b", 0, 0, 0.5], ["Au", "2d", "1/3", "2/3", 0.2652], ["Si", "2d", "1/3", "2/3", 0.7501], ["H", "2d", "1/3", "2/3", -0.0503]], "relaxed_in": "r²SCAN", "starting_structure": "a calculated one, made by putting other elements into a structure from the Materials Project or the Crystallography Open Database and relaxing it with the learned potential PET-OMat"}, "ground_state": {"method": "r²SCAN", "program": "our DFT code", "energy_above_hull_meV_per_atom": 0, "magnetic_order": "antiferromagnetic", "kind_of_order_is_decided_in_this_method": false}, "notes_on_the_results": {"notes": ["The remaining notes are on the crystal's structure and ground state.", "The magnetic order is undecided, since the lowest states are too close to rank with confidence."]}, "run_times": {"this_property": ["Our DFT code, r²SCAN single point with Bader charges (16 atoms, 432 k-points, spin-polarised): 8.0 min on 16 vCPUs (Intel Xeon)."]}}